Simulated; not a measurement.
{"formula": "Pb4IF7", "space_group": "Cmcm", "property": "orbital make-up of the electronic states", "method": {"name": "r²SCAN, with Löwdin's projections of the states", "program": "our DFT code", "known_error": "In our tests on 61 crystals, our DFT code and VASP agreed within 0.05 eV on a centre and 1 point on a share nine times in ten, but another choice of orbitals often changes a share by 10 to 60% of itself, and typically moves a centre by 0.1 eV, or by 0.3 for an early metal's d and 0.7 for a metal's p."}, "notes": ["Our DFT code projects the states on free atoms' orbitals, made orthogonal by Löwdin's method, and our own script averages over energy, so counts and shares are approximate.", "A shell's centre is the mean energy of the middle 80% of its filled states, over all its element's atoms, and its marks are the means around their 10% and 90% points. Its count includes its share of the bonds, so a formally empty shell has one too.", "What a shell has below the lowest energy that is counted, as in the 2s bands of N, O and F, is left out, so its count can be short.", "Energies are from the valence-band top, and states are counted down to −12 eV, or −17 for Pb 6s. A shell may have gaps between its marks, so its centre is a mean and needn't be a level. Weight in a distant band can pull a mark far out, and the centre too.", "The shares of the highest filled and the lowest empty state are means over any states that are degenerate with them. Those within 0.3 eV can differ, since a flatter band nearby can outweigh that state.", "The rest of the states lies in shells that aren't named, such as most elements' outer s, or in no orbital, as between the atoms.", "These states are calculated without spin–orbit coupling, which would split I 5p and Pb 6p.", "The remaining notes are on the crystal's structure and ground state.", "Without spin–orbit coupling, the gap in r²SCAN of a halide of Tl or Pb is typically about 10% too narrow.", "With spin–orbit coupling a gap in r²SCAN is usually too narrow, so it needn't be nearer the real one than the gap without."], "structure": {"cell": {"a": 6.093, "b": 24.964, "c": 6.018}, "sites": [["Pb", "4c", 0, 0.0465, 0.25], ["Pb", "4c", 0, 0.4414, 0.25], ["Pb", "4c", 0, 0.6737, 0.25], ["Pb", "4c", 0, 0.848, 0.25], ["I", "4c", 0, 0.2502, 0.25], ["F", "4c", 0, 0.9387, 0.25], ["F", "8e", 0.2744, 0, 0], ["F", "16h", 0.2327, 0.3795, 0.5197]], "relaxed_in": "r²SCAN", "starting_structure": "a calculated one from the Materials Project"}, "values": {"filled_shells": {"Pb 6s": {"electrons_per_atom": 1.9, "centre_eV": -5.58, "lower_mark_eV": -7.6, "upper_mark_eV": -1.3}, "Pb 6p": {"electrons_per_atom": 0.8, "centre_eV": -3.93, "lower_mark_eV": -5.9, "upper_mark_eV": -1.7}, "I 5p": {"electrons_per_atom": 5.4, "centre_eV": -0.77, "lower_mark_eV": -2.4, "upper_mark_eV": -0.2}, "F 2p": {"electrons_per_atom": 5.6, "centre_eV": -3.59, "lower_mark_eV": -5.5, "upper_mark_eV": -2.1}}, "shares_within_0.3_eV_of_the_valence_band_top_percent": {"I 5p": 86, "Pb 6s": 6, "F 2p": 5, "Pb 6p": 2, "the rest": 1}, "shares_within_0.3_eV_of_the_conduction_band_bottom_percent": {"Pb 6p": 78, "F 2p": 5, "Pb 6s": 3, "I 5p": 1, "the rest": 14}, "shares_of_the_highest_filled_state_percent": {"I 5p": 99}, "shares_of_the_lowest_empty_state_percent": {"Pb 6p": 78, "Pb 6s": 4, "F 2p": 3, "the rest": 15}}, "ground_state": {"method": "r²SCAN", "program": "our DFT code", "energy_above_hull_meV_per_atom": 2, "magnetic_order": "none"}, "run_times": {"this_property": ["Our DFT code, r²SCAN single point with density of states (24 atoms, 100 k-points, 900-point k-mesh for the density of states): 79 s on 16 vCPUs (AMD EPYC)."]}}